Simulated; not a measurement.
{"formula": "CuNbO3", "space_group": "P2_1/c", "property": "spontaneous polarisation and its reversal", "method": {"name": "the symmetry of the structure as r²SCAN relaxed it, within 0.03 Å", "program": "dft", "known_error": "A shallow polar well can be lost in this method, as that of SbSI, a real ferroelectric, was in our tests."}, "notes": ["The remaining notes are on the crystal's structure and ground state.", "A real form can lie above another if it is made at high pressure or temperature. DFT can also misrank two forms, as r²SCAN puts rutile above anatase, and hcp Co above bcc.", "r²SCAN binds monovalent Cu in oxides too weakly against divalent Cu and the metal, by about 0.1 eV for each Cu atom in our test against measurement. So it makes Cu₂O unstable against CuO and Cu, though the real one is stable.", "r²SCAN puts Cu's and Ag's filled d levels too high, so such a compound's gap is typically 0.8 to 1.5 eV too narrow, and can close."], "caution": "The crystal's structure or ground state is in some doubt; see the notes after the results.", "structure": {"cell": {"a": 5.65, "b": 5.115, "c": 7.685, "beta": 95.35}, "sites": [["Cu", "4e", 0.2403, 0.2303, 0.0025], ["Nb", "4e", 0.2584, 0.7321, 0.2815], ["O", "4e", 0.0527, 0.0646, 0.8079], ["O", "4e", 0.247, 0.6215, 0.0056], ["O", "4e", 0.437, 0.0549, 0.1917]], "relaxed_in": "r²SCAN", "starting_structure": "a measured one from the Crystallography Open Database"}, "values": {"spontaneous_polarisation_μC_per_cm2": 0}, "ground_state": {"method": "r²SCAN", "program": "dft", "energy_above_hull_meV_per_atom": 73, "magnetic_order": "none"}, "notes_on_the_results": {"notes": ["The polar starting structure relaxes into one that isn't polar, and so has nothing to reverse.", "The remaining notes are on the crystal's structure and ground state.", "The crystal's relaxation began in space group Pc with 20 atoms in the primitive cell, and ended within 0.03 Å of the higher symmetry of space group P2_1/c.", "Another structure of this formula, a measured one (COD 1530352) in space group C2/m, lies 41 meV per atom below the crystal."]}}